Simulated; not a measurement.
{"formula": "MgHg2CdTe4", "space_group": "I-42m", "property": "point defect", "of": {"defect": "Co on Mg's site"}, "method": {"name": "HSE06 supercell at one k-point, with the atoms held where r²SCAN+rVV10 left them after a search in PBEsol, and corrected for its size", "program": "VASP 6.6.1, with our DFT code for the band gap and the permittivities, and pydefect 0.10.1 for the correction", "known_error": "Twelve levels of V to Ni in five semiconductors, none an oxide or halide, lay 0.2 eV too near the valence band on average and up to 0.75."}, "notes": ["Charges from +3 to −3 were calculated, in a supercell of 48 atoms whose images lie 12.2 Å apart. There, at one mean-value k-point, away from Γ, VASP relaxed 35 defect structures with PBEsol, and then, with r²SCAN+rVV10, the best at each charge that the defect held. A relaxation stops, often at its first step in the second functional, once it is predicted to gain under 4 meV more in the first or 8 meV in the second, and that gain is counted. One that runs out of steps may have up to 50 meV left. The size correction (after Kumagai and Oba) uses a static permittivity of 13.0 to 15.5 by axis.", "Where Co has a partly filled d or f shell, its levels are less sure, since its structures and spins come from semilocal functionals, and a hybrid too can misplace such a shell.", "Only the nearest neighbours are listed, so longer bonds may be left out.", "The remaining notes are on the crystal's structure and ground state.", "The ground state's two gaps alone don't show whether spin–orbit coupling has inverted the bands.", "Without spin–orbit coupling, a narrow gap in r²SCAN+rVV10 of a compound of Sb, Te, Hg or Tl can be too wide as well as too narrow.", "With spin–orbit coupling a gap in r²SCAN+rVV10 is usually too narrow, unless the bands are inverted, so it needn't be nearer the real one than the gap without."], "structure": {"cell": {"a": 6.513, "c": 12.954}, "sites": [["Mg", "2a", 0, 0, 0], ["Hg", "4d", 0, 0.5, 0.25], ["Cd", "2b", 0, 0, 0.5], ["Te", "8i", 0.2475, 0.2475, 0.1231]], "relaxed_in": "r²SCAN+rVV10", "starting_structure": "a calculated one from the Alexandria database"}, "values": {"host_band_gap_eV": 1.11, "stable_charges": [0], "transition_levels": []}, "ground_state": {"method": "r²SCAN+rVV10", "program": "our DFT code", "energy_above_hull_meV_per_atom": 11, "magnetic_order": "none"}, "notes_on_the_results": {"notes": ["VASP then ran HSE06 on two of the defect's structures and on the perfect cell, with the atoms held. Those are the states that were stable in r²SCAN or might become so, with any other spin that lay lowest in PBEsol but that neither of the two could hold, and the hybrid hasn't tested any other charge. The valence-band top is the perfect cell's highest level, moved by r²SCAN's step from its k-point to the true top, and the gap of 1.1 eV is HSE06's by our DFT code. These values leave out spin–orbit coupling, which narrows the ground state's gap by 0.24 eV.", "The defect is neutral at every Fermi level, with no level found in the gap. No positive state was found to be stable in the gap. No negative state was found to be stable in the gap (though the crossing (0/−1) lies only 0.32 eV inside the conduction band).", "Counting from the valence-band top, the study from r²SCAN+rVV10's energies, in the same gap, has no level in the gap.", "At a charge of 0, with three unpaired electrons and 92% of the atoms' spin on one Co, it has 4 Te at 2.59 Å, where Mg had 4 Te at 2.78 Å."]}, "run_times": {"this_property": ["Our DFT code, r²SCAN single point, 2 runs (8 atoms): 9 s (32 k-points) and 15 s (147 k-points) on 4 vCPUs (AMD EPYC).", "Our DFT code, r²SCAN single point with band energies, 3 runs (8 atoms, 75 k-points): from 11 s (bands at 3 k-points) to 27 s (bands at 61 k-points) on 4 vCPUs (AMD EPYC), summing to 50 s.", "Our DFT code, HSE06 single point (8 atoms, 75 k-points): 44 s on 16 vCPUs (AMD EPYC).", "Our DFT code, r²SCAN DFPT Γ-point phonons, permittivity and Born charges with their ground state (8 atoms, 147 k-points, further k-points of its own for the field's response): 89 s on 16 vCPUs (AMD EPYC).", "pydefect, finite-size charge corrections, 42 runs: 2 to 5 s each on 4 vCPUs, summing to 1.8 min.", "Its runs, timed or not, include those on the perfect crystal, and the semilocal search for the defect's structures."]}}